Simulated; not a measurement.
{"material": "amorphous Sr₀.₈In₀.₂O₀.₆₇N₀.₂₉ on 4H-SiC", "family": "amorphous insulators on GaN and silicon carbide", "design": {"channel": "4H-SiC", "host": "Sr", "guest": "In", "share": 0.2, "nitrogen": 0.3}, "what": "one periodic stack of amorphous Sr₀.₈In₀.₂O₀.₆₇N₀.₂₉ and 4H-SiC(0001), with two interfaces", "formula": "In10Sr41C120H24N18O41Si120", "method": "Quenched from the melt with the learned potential PET-MAD, and partly relaxed in r²SCAN with the channel's inner planes held. The barriers use this stack's line-up, HSE06 edges for the channel, and dielectric-dependent PBE0 edges for the vibrating glass. The channel is two mirrored halves, whose backs are capped with hydrogen and face each other across a gap.", "check_against_measurements": {"summary": "Barriers for holes were compared with 18 photoemission values from three groups, mostly of simple oxides on GaN. A change of insulator within one group's values was 0.63 eV off, against 1.03 eV for predicting no change, but among the metal oxides alone it was hardly better than predicting no change. Barriers for electrons failed the same check (1.6 eV off, no better than no change), and oxynitrides, the interface's own dipole and the other properties are unchecked.", "properties": {"barrier for holes": {"bar": "missed, with an error in a change of 0.63 eV, where 0.5 was allowed and predicting no change gives 1.03", "least_change_taken_as_resolved": "0.65 eV"}}, "failed": {"barrier for electrons": "an error in a change of 1.63 eV, against a bar of 0.50 and 1.60 for predicting no change"}}, "known_limit": "Against 12 measured cases on GaN and SiC, ten of this method's conduction edges were within about 0.8 eV, as often high as low. MgO's was about 3 eV too low, and that of an oxide of Al and Ti 1.5 eV too high. So a change in the barrier for electrons between insulators was no better than predicting none.", "caveats": ["By our own rule, a cell is partly crystallised if its cations' strongest Bragg peak is over half a perfect crystal's. Glassy ones have 0.15 to 0.4 of it, and some lie between.", "The hybrid's gaps of these glasses can miss those of real films by about 2 eV either way. Silica's is 9.9 eV against a measured 8.9 (Afanas'ev and Stesmans, 2000), and MgO's barriers on GaN are 2.3 eV for holes and 0.1 for electrons, against a measured 1.2 and 2.8 (Supardan and colleagues, 2019)."], "quench_ps": 13.8, "partly_crystallised": false, "strongest_bragg_peak_of_the_cations": 0.245, "barriers_ev": {"electrons": null, "holes": null}, "r2scan_gap_at_one_k_point_ev": 0.06, "largest_force_left_ev_angstrom": 0.349, "structure_from_learned_potential": {"lattice_angstrom": [[9.228, 5.328, 0.0], [-9.228, 5.328, 0.0], [0.0, 0.0, 52.107]], "sites_fractional": [["Si", 0.9797, 0.4808, 0.5245], ["Si", 0.1601, 0.8296, 0.5272], ["Si", 0.0031, 0.0074, 0.5282], ["Si", 0.1655, 0.3372, 0.5267], ["Si", 0.3334, 0.6707, 0.5296], ["Si", 0.3403, 0.1638, 0.528], ["Si", 0.5004, 0.4992, 0.5284], ["Si", 0.6707, 0.8387, 0.5277], ["Si", 0.5107, 0.0064, 0.5265], ["Si", 0.6919, 0.334, 0.5216], ["Si", 0.827, 0.6608, 0.5269], ["Si", 0.8347, 0.1918, 0.5217], ["C", 0.1596, 0.6599, 0.5162], ["C", 0.3345, 0.9961, 0.5151], ["C", 0.1732, 0.1709, 0.5157], ["C", 0.3348, 0.5019, 0.5157], ["C", 0.5012, 0.8344, 0.5153], ["C", 0.5106, 0.3337, 0.5161], ["C", 0.6649, 0.6683, 0.515], ["C", 0.8363, 0.0123, 0.5158], ["C", 0.6623, 0.162, 0.5095], ["C", 0.8365, 0.5083, 0.5107], ["C", 0.995, 0.8351, 0.5152], ["C", 0.009, 0.3375, 0.5108], ["Si", 0.1652, 0.6649, 0.4787], ["Si", 0.3334, 0.9991, 0.4784], ["Si", 0.1679, 0.1672, 0.4786], ["Si", 0.3338, 0.5009, 0.4787], ["Si", 0.4998, 0.8329, 0.4786], ["Si", 0.5018, 0.3335, 0.4784], ["Si", 0.6658, 0.6668, 0.4784], ["Si", 0.8338, 0.002, 0.4783], ["Si", 0.665, 0.165, 0.4752], ["Si", 0.8342, 0.5023, 0.476], ["Si", 0.9989, 0.8337, 0.4785], ["Si", 0.0024, 0.3344, 0.476], ["C", 0.1667, 0.5, 0.4656], ["C", 0.3333, 0.8333, 0.4656], ["C", 0.1667, 1.0, 0.4656], ["C", 0.3333, 0.3333, 0.4656], ["C", 0.5, 0.6667, 0.4656], ["C", 0.5, 0.1667, 0.4656], ["C", 0.6667, 0.5, 0.4656], ["C", 0.8333, 0.8333, 0.4656], ["C", 0.6667, 1.0, 0.4656], ["C", 0.8333, 0.3333, 0.4656], ["C", 0.0, 0.6667, 0.4656], ["C", 0.0, 0.1667, 0.4656], ["Si", 0.1667, 0.5, 0.4293], ["Si", 0.3333, 0.8333, 0.4293], ["Si", 0.1667, 1.0, 0.4293], ["Si", 0.3333, 0.3333, 0.4293], ["Si", 0.5, 0.6667, 0.4293], ["Si", 0.5, 0.1667, 0.4293], ["Si", 0.6667, 0.5, 0.4293], ["Si", 0.8333, 0.8333, 0.4293], ["Si", 0.6667, 1.0, 0.4293], ["Si", 0.8333, 0.3333, 0.4293], ["Si", 0.0, 0.6667, 0.4293], ["Si", 0.0, 0.1667, 0.4293], ["C", 0.1667, 0.6667, 0.4172], ["C", 0.3333, 0.0, 0.4172], ["C", 0.1667, 0.1667, 0.4172], ["C", 0.3333, 0.5, 0.4172], ["C", 0.5, 0.8333, 0.4172], ["C", 0.5, 0.3333, 0.4172], ["C", 0.6667, 0.6667, 0.4172], ["C", 0.8333, 0.0, 0.4172], ["C", 0.6667, 0.1667, 0.4172], ["C", 0.8333, 0.5, 0.4172], ["C", 0.0, 0.8333, 0.4172], ["C", 0.0, 0.3333, 0.4172], ["Si", 0.1667, 0.6667, 0.3809], ["Si", 0.3333, 0.0, 0.3809], ["Si", 0.1667, 0.1667, 0.3809], ["Si", 0.3333, 0.5, 0.3809], ["Si", 0.5, 0.8333, 0.3809], ["Si", 0.5, 0.3333, 0.3809], ["Si", 0.6667, 0.6667, 0.3809], ["Si", 0.8333, 0.0, 0.3809], ["Si", 0.6667, 0.1667, 0.3809], ["Si", 0.8333, 0.5, 0.3809], ["Si", 0.0, 0.8333, 0.3809], ["Si", 0.0, 0.3333, 0.3809], ["C", 1.0, 0.5, 0.369], ["C", 0.1667, 0.8333, 0.369], ["C", 0.0, 0.0, 0.369], ["C", 0.1667, 0.3333, 0.369], ["C", 0.3333, 0.6667, 0.369], ["C", 0.3333, 0.1667, 0.369], ["C", 0.5, 0.5, 0.369], ["C", 0.6667, 0.8333, 0.369], ["C", 0.5, 1.0, 0.369], ["C", 0.6667, 0.3333, 0.369], ["C", 0.8333, 0.6667, 0.369], ["C", 0.8333, 0.1667, 0.369], ["Si", 1.0, 0.5, 0.3326], ["Si", 0.1667, 0.8333, 0.3326], ["Si", 0.0, 0.0, 0.3326], ["Si", 0.1667, 0.3333, 0.3326], ["Si", 0.3333, 0.6667, 0.3326], ["Si", 0.3333, 0.1667, 0.3326], ["Si", 0.5, 0.5, 0.3326], ["Si", 0.6667, 0.8333, 0.3326], ["Si", 0.5, 1.0, 0.3326], ["Si", 0.6667, 0.3333, 0.3326], ["Si", 0.8333, 0.6667, 0.3326], ["Si", 0.8333, 0.1667, 0.3326], ["C", 0.1667, 0.6667, 0.3205], ["C", 0.3333, 0.0, 0.3205], ["C", 0.1667, 0.1667, 0.3205], ["C", 0.3333, 0.5, 0.3205], ["C", 0.5, 0.8333, 0.3205], ["C", 0.5, 0.3333, 0.3205], ["C", 0.6667, 0.6667, 0.3205], ["C", 0.8333, 0.0, 0.3205], ["C", 0.6667, 0.1667, 0.3205], ["C", 0.8333, 0.5, 0.3205], ["C", 0.0, 0.8333, 0.3205], ["C", 0.0, 0.3333, 0.3205], ["H", 0.1667, 0.6667, 0.3], ["H", 0.3333, 0.0, 0.3], ["H", 0.1667, 0.1667, 0.3], ["H", 0.3333, 0.5, 0.3], ["H", 0.5, 0.8333, 0.3], ["H", 0.5, 0.3333, 0.3], ["H", 0.6667, 0.6667, 0.3], ["H", 0.8333, 0.0, 0.3], ["H", 0.6667, 0.1667, 0.3], ["H", 0.8333, 0.5, 0.3], ["H", 0.0, 0.8333, 0.3], ["H", 0.0, 0.3333, 0.3], ["Si", 0.9945, 0.4927, 0.9982], ["Si", 0.1638, 0.8342, 0.9977], ["Si", 0.998, 0.0215, 0.0034], ["Si", 0.1469, 0.3124, 0.0027], ["Si", 0.3314, 0.6626, 0.9969], ["Si", 0.3254, 0.164, 0.9988], ["Si", 0.5059, 0.5006, 0.9977], ["Si", 0.6741, 0.8409, 0.9979], ["Si", 0.5057, 0.0099, 0.995], ["Si", 0.6725, 0.3345, 0.0061], ["Si", 0.8336, 0.67, 0.999], ["Si", 0.8595, 0.1707, 0.0035], ["C", 0.1639, 0.6658, 0.0099], ["C", 0.3341, 0.0008, 0.0098], ["C", 0.1723, 0.1669, 0.0154], ["C", 0.3288, 0.4914, 0.0092], ["C", 0.5, 0.8353, 0.0089], ["C", 0.4999, 0.3294, 0.0108], ["C", 0.6655, 0.6686, 0.0113], ["C", 0.8274, 0.9967, 0.0155], ["C", 0.6786, 0.1679, 0.0104], ["C", 0.8355, 0.5043, 0.0127], ["C", 0.0009, 0.8437, 0.0102], ["C", 0.0036, 0.3423, 0.0152], ["Si", 0.1667, 0.6668, 0.0471], ["Si", 0.333, 0.9991, 0.0471], ["Si", 0.1681, 0.1664, 0.0501], ["Si", 0.3325, 0.4989, 0.0473], ["Si", 0.4994, 0.8337, 0.0465], ["Si", 0.4995, 0.3328, 0.0484], ["Si", 0.6666, 0.6674, 0.0476], ["Si", 0.8316, 0.9984, 0.0502], ["Si", 0.6685, 0.1657, 0.0484], ["Si", 0.8342, 0.5016, 0.0489], ["Si", 0.9999, 0.8351, 0.0476], ["Si", 0.0008, 0.3357, 0.05], ["C", 0.1667, 0.5, 0.0603], ["C", 0.3333, 0.8333, 0.0603], ["C", 0.1667, 1.0, 0.0603], ["C", 0.3333, 0.3333, 0.0603], ["C", 0.5, 0.6667, 0.0603], ["C", 0.5, 0.1667, 0.0603], ["C", 0.6667, 0.5, 0.0603], ["C", 0.8333, 0.8333, 0.0603], ["C", 0.6667, 1.0, 0.0603], ["C", 0.8333, 0.3333, 0.0603], ["C", 0.0, 0.6667, 0.0603], ["C", 0.0, 0.1667, 0.0603], ["Si", 0.1667, 0.5, 0.0966], ["Si", 0.3333, 0.8333, 0.0966], ["Si", 0.1667, 1.0, 0.0966], ["Si", 0.3333, 0.3333, 0.0966], ["Si", 0.5, 0.6667, 0.0966], ["Si", 0.5, 0.1667, 0.0966], ["Si", 0.6667, 0.5, 0.0966], ["Si", 0.8333, 0.8333, 0.0966], ["Si", 0.6667, 1.0, 0.0966], ["Si", 0.8333, 0.3333, 0.0966], ["Si", 0.0, 0.6667, 0.0966], ["Si", 0.0, 0.1667, 0.0966], ["C", 0.1667, 0.6667, 0.1087], ["C", 0.3333, 0.0, 0.1087], ["C", 0.1667, 0.1667, 0.1087], ["C", 0.3333, 0.5, 0.1087], ["C", 0.5, 0.8333, 0.1087], ["C", 0.5, 0.3333, 0.1087], ["C", 0.6667, 0.6667, 0.1087], ["C", 0.8333, 0.0, 0.1087], ["C", 0.6667, 0.1667, 0.1087], ["C", 0.8333, 0.5, 0.1087], ["C", 0.0, 0.8333, 0.1087], ["C", 0.0, 0.3333, 0.1087], ["Si", 0.1667, 0.6667, 0.145], ["Si", 0.3333, 0.0, 0.145], ["Si", 0.1667, 0.1667, 0.145], ["Si", 0.3333, 0.5, 0.145], ["Si", 0.5, 0.8333, 0.145], ["Si", 0.5, 0.3333, 0.145], ["Si", 0.6667, 0.6667, 0.145], ["Si", 0.8333, 0.0, 0.145], ["Si", 0.6667, 0.1667, 0.145], ["Si", 0.8333, 0.5, 0.145], ["Si", 0.0, 0.8333, 0.145], ["Si", 0.0, 0.3333, 0.145], ["C", 1.0, 0.5, 0.1569], ["C", 0.1667, 0.8333, 0.1569], ["C", 0.0, 0.0, 0.1569], ["C", 0.1667, 0.3333, 0.1569], ["C", 0.3333, 0.6667, 0.1569], ["C", 0.3333, 0.1667, 0.1569], ["C", 0.5, 0.5, 0.1569], ["C", 0.6667, 0.8333, 0.1569], ["C", 0.5, 1.0, 0.1569], ["C", 0.6667, 0.3333, 0.1569], ["C", 0.8333, 0.6667, 0.1569], ["C", 0.8333, 0.1667, 0.1569], ["Si", 1.0, 0.5, 0.1933], ["Si", 0.1667, 0.8333, 0.1933], ["Si", 0.0, 0.0, 0.1933], ["Si", 0.1667, 0.3333, 0.1933], ["Si", 0.3333, 0.6667, 0.1933], ["Si", 0.3333, 0.1667, 0.1933], ["Si", 0.5, 0.5, 0.1933], ["Si", 0.6667, 0.8333, 0.1933], ["Si", 0.5, 1.0, 0.1933], ["Si", 0.6667, 0.3333, 0.1933], ["Si", 0.8333, 0.6667, 0.1933], ["Si", 0.8333, 0.1667, 0.1933], ["C", 0.1667, 0.6667, 0.2054], ["C", 0.3333, 0.0, 0.2054], ["C", 0.1667, 0.1667, 0.2054], ["C", 0.3333, 0.5, 0.2054], ["C", 0.5, 0.8333, 0.2054], ["C", 0.5, 0.3333, 0.2054], ["C", 0.6667, 0.6667, 0.2054], ["C", 0.8333, 0.0, 0.2054], ["C", 0.6667, 0.1667, 0.2054], ["C", 0.8333, 0.5, 0.2054], ["C", 0.0, 0.8333, 0.2054], ["C", 0.0, 0.3333, 0.2054], ["H", 0.1667, 0.6667, 0.2259], ["H", 0.3333, 0.0, 0.2259], ["H", 0.1667, 0.1667, 0.2259], ["H", 0.3333, 0.5, 0.2259], ["H", 0.5, 0.8333, 0.2259], ["H", 0.5, 0.3333, 0.2259], ["H", 0.6667, 0.6667, 0.2259], ["H", 0.8333, 0.0, 0.2259], ["H", 0.6667, 0.1667, 0.2259], ["H", 0.8333, 0.5, 0.2259], ["H", 0.0, 0.8333, 0.2259], ["H", 0.0, 0.3333, 0.2259], ["Sr", 0.8439, 0.1728, 0.7037], ["Sr", 0.1026, 0.8394, 0.7678], ["N", 0.1749, 0.661, 0.8255], ["N", 0.5196, 0.4914, 0.9653], ["Sr", 0.0642, 0.2244, 0.7596], ["O", 0.4919, 0.4837, 0.5597], ["Sr", 0.7224, 0.5123, 0.8885], ["O", 0.5862, 0.4508, 0.7693], ["O", 0.5019, 0.2643, 0.615], ["O", 0.663, 0.2844, 0.7244], ["In", 0.6868, 0.6831, 0.9496], ["O", 0.1182, 0.3045, 0.8035], ["N", 0.8306, 0.3289, 0.5461], ["Sr", 0.5948, 0.7474, 0.6818], ["O", 0.59, 0.0356, 0.8281], ["Sr", 0.6876, 0.8677, 0.8376], ["O", 0.1291, 0.335, 0.5581], ["N", 0.185, 0.4382, 0.8669], ["O", 0.8543, 0.1338, 0.6191], ["Sr", 0.5138, 0.4769, 0.6331], ["Sr", 0.2142, 0.2133, 0.5874], ["O", 0.7408, 0.2516, 0.6712], ["Sr", 0.3396, 0.8329, 0.9396], ["Sr", 0.888, 0.9554, 0.6435], ["In", 0.949, 0.6018, 0.6366], ["O", 0.0046, 0.0192, 0.5596], ["Sr", 0.8193, 0.4194, 0.7587], ["Sr", 0.8691, 0.2306, 0.8216], ["O", 0.9984, 0.3659, 0.7346], ["N", 0.9107, 0.7905, 0.8054], ["O", 0.6167, 0.7784, 0.7591], ["O", 0.6786, 0.6923, 0.8669], ["Sr", 0.9694, 0.8101, 0.5843], ["Sr", 0.9536, 0.2302, 0.8858], ["O", 0.8376, 0.8197, 0.6908], ["O", 0.1445, 0.8275, 0.9659], ["O", 0.4478, 0.6249, 0.8107], ["Sr", 0.5101, 0.204, 0.8151], ["In", 0.8177, 0.9224, 0.7805], ["Sr", 0.3094, 0.7001, 0.6419], ["O", 0.0952, 0.0023, 0.6184], ["O", 0.9461, 0.6399, 0.735], ["N", 0.3433, 0.7852, 0.892], ["O", 0.2929, 0.1742, 0.9681], ["Sr", 0.2798, 0.4128, 0.9479], ["In", 0.5301, 0.1223, 0.6951], ["O", 0.9646, 0.9551, 0.748], ["Sr", 0.7694, 0.1216, 0.9485], ["O", 0.3063, 0.7766, 0.7554], ["Sr", 0.0638, 0.994, 0.7046], ["Sr", 0.4078, 0.5316, 0.7625], ["Sr", 0.656, 0.5727, 0.8089], ["O", 0.2726, 0.2867, 0.7371], ["Sr", 0.8293, 0.0982, 0.5744], ["Sr", 0.3938, 0.8318, 0.7993], ["Sr", 0.5284, 0.6799, 0.5865], ["O", 0.1482, 0.8286, 0.558], ["Sr", 0.1249, 0.0707, 0.8192], ["In", 0.4906, 0.8355, 0.7335], ["N", 0.5425, 0.4518, 0.6835], ["Sr", 0.4535, 0.0131, 0.8686], ["N", 0.7303, 0.8782, 0.9663], ["In", 0.1723, 0.5193, 0.5829], ["In", 0.9266, 0.6148, 0.9528], ["O", 0.0674, 0.5582, 0.6717], ["Sr", 0.5179, 0.2772, 0.9442], ["Sr", 0.8083, 0.4763, 0.6914], ["O", 0.6898, 0.8503, 0.5588], ["O", 0.5868, 0.7313, 0.636], ["Sr", 0.3526, 0.9264, 0.583], ["N", 0.7544, 0.2898, 0.9115], ["N", 0.0028, 0.1681, 0.9793], ["O", 0.327, 0.6467, 0.9657], ["O", 0.3547, 0.1607, 0.5592], ["N", 0.9574, 0.4472, 0.9663], ["N", 0.3393, 0.6872, 0.5623], ["Sr", 0.7645, 0.7066, 0.7329], ["O", 0.0515, 0.1049, 0.9082], ["O", 0.962, 0.6471, 0.8659], ["Sr", 0.4381, 0.2176, 0.7491], ["O", 0.3102, 0.0569, 0.7876], ["O", 0.0471, 0.1722, 0.6781], ["N", 0.5259, 0.0524, 0.9633], ["O", 0.5589, 0.0474, 0.5568], ["Sr", 0.0379, 0.3412, 0.6416], ["Sr", 0.2664, 0.3781, 0.6983], ["N", 0.0886, 0.5767, 0.6132], ["N", 0.6644, 0.2052, 0.8965], ["Sr", 0.1454, 0.6102, 0.719], ["O", 0.2845, 0.4475, 0.6145], ["O", 0.4475, 0.4064, 0.9089], ["N", 0.465, 0.3295, 0.6754], ["O", 0.9144, 0.066, 0.8513], ["O", 0.3983, 0.9368, 0.6296], ["O", 0.8075, 0.6189, 0.5572], ["Sr", 0.3089, 0.0886, 0.6433], ["In", 0.2349, 0.4927, 0.8263], ["Sr", 0.265, 0.2463, 0.8809], ["Sr", 0.9294, 0.8612, 0.8812], ["Sr", 0.6407, 0.1404, 0.632], ["Sr", 0.4471, 0.6164, 0.8867], ["N", 0.8547, 0.7059, 0.9231], ["O", 0.3944, 0.6191, 0.716], ["Sr", 0.0351, 0.9791, 0.9472], ["Sr", 0.6051, 0.3459, 0.5736], ["In", 0.1661, 0.6443, 0.8692], ["In", 0.966, 0.6382, 0.8243], ["N", 0.5908, 0.9614, 0.7022], ["O", 0.7844, 0.4184, 0.8146], ["O", 0.3314, 0.1335, 0.8488]]}, "structure_after_r2scan": {"lattice_angstrom": [[9.228, 5.328, 0.0], [-9.228, 5.328, 0.0], [0.0, 0.0, 52.107]], "sites_fractional": [["Si", 0.9792, 0.4799, 0.5235], ["Si", 0.1579, 0.8262, 0.5276], ["Si", 0.0016, 0.0057, 0.528], ["Si", 0.1637, 0.3351, 0.5264], ["Si", 0.3315, 0.6688, 0.529], ["Si", 0.3376, 0.162, 0.5277], ["Si", 0.498, 0.4966, 0.5283], ["Si", 0.6684, 0.8339, 0.5278], ["Si", 0.5104, 0.0048, 0.5265], ["Si", 0.6898, 0.3334, 0.5212], ["Si", 0.8247, 0.657, 0.5266], ["Si", 0.8344, 0.19, 0.5215], ["C", 0.1595, 0.6599, 0.5156], ["C", 0.333, 0.9941, 0.5155], ["C", 0.1713, 0.1692, 0.5156], ["C", 0.3334, 0.5006, 0.5156], ["C", 0.5009, 0.8329, 0.5154], ["C", 0.508, 0.332, 0.516], ["C", 0.6632, 0.6653, 0.5149], ["C", 0.834, 0.0088, 0.516], ["C", 0.6615, 0.1609, 0.5097], ["C", 0.8353, 0.5068, 0.5103], ["C", 0.9941, 0.833, 0.5155], ["C", 0.0079, 0.3353, 0.5104], ["Si", 0.1647, 0.6645, 0.4784], ["Si", 0.3331, 0.9984, 0.4786], ["Si", 0.1677, 0.167, 0.4785], ["Si", 0.3336, 0.5006, 0.4787], ["Si", 0.4996, 0.8325, 0.4786], ["Si", 0.502, 0.3333, 0.4783], ["Si", 0.6654, 0.6664, 0.4784], ["Si", 0.8333, 0.0019, 0.4783], ["Si", 0.6649, 0.1649, 0.4752], ["Si", 0.834, 0.5023, 0.4757], ["Si", 0.9986, 0.8333, 0.4786], ["Si", 0.0024, 0.334, 0.4757], ["C", 0.1667, 0.5, 0.4656], ["C", 0.3333, 0.8333, 0.4656], ["C", 0.1667, 1.0, 0.4656], ["C", 0.3333, 0.3333, 0.4656], ["C", 0.5, 0.6667, 0.4656], ["C", 0.5, 0.1667, 0.4656], ["C", 0.6667, 0.5, 0.4656], ["C", 0.8333, 0.8333, 0.4656], ["C", 0.6667, 1.0, 0.4656], ["C", 0.8333, 0.3333, 0.4656], ["C", 0.0, 0.6667, 0.4656], ["C", 0.0, 0.1667, 0.4656], ["Si", 0.1667, 0.5, 0.4293], ["Si", 0.3333, 0.8333, 0.4293], ["Si", 0.1667, 1.0, 0.4293], ["Si", 0.3333, 0.3333, 0.4293], ["Si", 0.5, 0.6667, 0.4293], ["Si", 0.5, 0.1667, 0.4293], ["Si", 0.6667, 0.5, 0.4293], ["Si", 0.8333, 0.8333, 0.4293], ["Si", 0.6667, 1.0, 0.4293], ["Si", 0.8333, 0.3333, 0.4293], ["Si", 0.0, 0.6667, 0.4293], ["Si", 0.0, 0.1667, 0.4293], ["C", 0.1667, 0.6667, 0.4172], ["C", 0.3333, 0.0, 0.4172], ["C", 0.1667, 0.1667, 0.4172], ["C", 0.3333, 0.5, 0.4172], ["C", 0.5, 0.8333, 0.4172], ["C", 0.5, 0.3333, 0.4172], ["C", 0.6667, 0.6667, 0.4172], ["C", 0.8333, 0.0, 0.4172], ["C", 0.6667, 0.1667, 0.4172], ["C", 0.8333, 0.5, 0.4172], ["C", 0.0, 0.8333, 0.4172], ["C", 0.0, 0.3333, 0.4172], ["Si", 0.1667, 0.6667, 0.3809], ["Si", 0.3333, 0.0, 0.3809], ["Si", 0.1667, 0.1667, 0.3809], ["Si", 0.3333, 0.5, 0.3809], ["Si", 0.5, 0.8333, 0.3809], ["Si", 0.5, 0.3333, 0.3809], ["Si", 0.6667, 0.6667, 0.3809], ["Si", 0.8333, 0.0, 0.3809], ["Si", 0.6667, 0.1667, 0.3809], ["Si", 0.8333, 0.5, 0.3809], ["Si", 0.0, 0.8333, 0.3809], ["Si", 0.0, 0.3333, 0.3809], ["C", 1.0, 0.5, 0.369], ["C", 0.1667, 0.8333, 0.369], ["C", 0.0, 0.0, 0.369], ["C", 0.1667, 0.3333, 0.369], ["C", 0.3333, 0.6667, 0.369], ["C", 0.3333, 0.1667, 0.369], ["C", 0.5, 0.5, 0.369], ["C", 0.6667, 0.8333, 0.369], ["C", 0.5, 1.0, 0.369], ["C", 0.6667, 0.3333, 0.369], ["C", 0.8333, 0.6667, 0.369], ["C", 0.8333, 0.1667, 0.369], ["Si", 1.0, 0.5, 0.3326], ["Si", 0.1667, 0.8333, 0.3326], ["Si", 0.0, 0.0, 0.3326], ["Si", 0.1667, 0.3333, 0.3326], ["Si", 0.3333, 0.6667, 0.3326], ["Si", 0.3333, 0.1667, 0.3326], ["Si", 0.5, 0.5, 0.3326], ["Si", 0.6667, 0.8333, 0.3326], ["Si", 0.5, 1.0, 0.3326], ["Si", 0.6667, 0.3333, 0.3326], ["Si", 0.8333, 0.6667, 0.3326], ["Si", 0.8333, 0.1667, 0.3326], ["C", 0.1667, 0.6667, 0.3205], ["C", 0.3333, 0.0, 0.3205], ["C", 0.1667, 0.1667, 0.3205], ["C", 0.3333, 0.5, 0.3205], ["C", 0.5, 0.8333, 0.3205], ["C", 0.5, 0.3333, 0.3205], ["C", 0.6667, 0.6667, 0.3205], ["C", 0.8333, 0.0, 0.3205], ["C", 0.6667, 0.1667, 0.3205], ["C", 0.8333, 0.5, 0.3205], ["C", 0.0, 0.8333, 0.3205], ["C", 0.0, 0.3333, 0.3205], ["H", 0.1667, 0.6667, 0.3], ["H", 0.3333, 0.0, 0.3], ["H", 0.1667, 0.1667, 0.3], ["H", 0.3333, 0.5, 0.3], ["H", 0.5, 0.8333, 0.3], ["H", 0.5, 0.3333, 0.3], ["H", 0.6667, 0.6667, 0.3], ["H", 0.8333, 0.0, 0.3], ["H", 0.6667, 0.1667, 0.3], ["H", 0.8333, 0.5, 0.3], ["H", 0.0, 0.8333, 0.3], ["H", 0.0, 0.3333, 0.3], ["Si", 0.9933, 0.4909, 0.9983], ["Si", 0.163, 0.8325, 0.9975], ["Si", 0.9981, 0.0211, 0.0034], ["Si", 0.1449, 0.3105, 0.0029], ["Si", 0.3312, 0.6615, 0.9969], ["Si", 0.3237, 0.1627, 0.9989], ["Si", 0.5058, 0.4985, 0.9977], ["Si", 0.6745, 0.8408, 0.9977], ["Si", 0.5033, 0.0087, 0.9949], ["Si", 0.6708, 0.3331, 0.0051], ["Si", 0.8332, 0.6688, 0.9991], ["Si", 0.8575, 0.1687, 0.004], ["C", 0.1636, 0.6644, 0.0098], ["C", 0.3324, 0.9993, 0.0098], ["C", 0.1716, 0.166, 0.0156], ["C", 0.3288, 0.4908, 0.0091], ["C", 0.4998, 0.8345, 0.0087], ["C", 0.4983, 0.3279, 0.0111], ["C", 0.6652, 0.668, 0.0113], ["C", 0.8271, 0.9954, 0.0156], ["C", 0.6762, 0.1663, 0.0105], ["C", 0.8341, 0.5023, 0.0127], ["C", 0.0005, 0.8421, 0.0102], ["C", 0.0022, 0.3413, 0.0153], ["Si", 0.1664, 0.6665, 0.0469], ["Si", 0.3327, 0.9988, 0.0469], ["Si", 0.1681, 0.1661, 0.0501], ["Si", 0.332, 0.498, 0.0471], ["Si", 0.4994, 0.8334, 0.0464], ["Si", 0.4992, 0.3323, 0.0483], ["Si", 0.6663, 0.6673, 0.0475], ["Si", 0.8314, 0.9982, 0.0501], ["Si", 0.6686, 0.1658, 0.0483], ["Si", 0.8335, 0.501, 0.0488], ["Si", 1.0, 0.8358, 0.0476], ["Si", 0.0007, 0.3358, 0.05], ["C", 0.1667, 0.5, 0.0603], ["C", 0.3333, 0.8333, 0.0603], ["C", 0.1667, 1.0, 0.0603], ["C", 0.3333, 0.3333, 0.0603], ["C", 0.5, 0.6667, 0.0603], ["C", 0.5, 0.1667, 0.0603], ["C", 0.6667, 0.5, 0.0603], ["C", 0.8333, 0.8333, 0.0603], ["C", 0.6667, 1.0, 0.0603], ["C", 0.8333, 0.3333, 0.0603], ["C", 0.0, 0.6667, 0.0603], ["C", 0.0, 0.1667, 0.0603], ["Si", 0.1667, 0.5, 0.0966], ["Si", 0.3333, 0.8333, 0.0966], ["Si", 0.1667, 1.0, 0.0966], ["Si", 0.3333, 0.3333, 0.0966], ["Si", 0.5, 0.6667, 0.0966], ["Si", 0.5, 0.1667, 0.0966], ["Si", 0.6667, 0.5, 0.0966], ["Si", 0.8333, 0.8333, 0.0966], ["Si", 0.6667, 1.0, 0.0966], ["Si", 0.8333, 0.3333, 0.0966], ["Si", 0.0, 0.6667, 0.0966], ["Si", 0.0, 0.1667, 0.0966], ["C", 0.1667, 0.6667, 0.1087], ["C", 0.3333, 0.0, 0.1087], ["C", 0.1667, 0.1667, 0.1087], ["C", 0.3333, 0.5, 0.1087], ["C", 0.5, 0.8333, 0.1087], ["C", 0.5, 0.3333, 0.1087], ["C", 0.6667, 0.6667, 0.1087], ["C", 0.8333, 0.0, 0.1087], ["C", 0.6667, 0.1667, 0.1087], ["C", 0.8333, 0.5, 0.1087], ["C", 0.0, 0.8333, 0.1087], ["C", 0.0, 0.3333, 0.1087], ["Si", 0.1667, 0.6667, 0.145], ["Si", 0.3333, 0.0, 0.145], ["Si", 0.1667, 0.1667, 0.145], ["Si", 0.3333, 0.5, 0.145], ["Si", 0.5, 0.8333, 0.145], ["Si", 0.5, 0.3333, 0.145], ["Si", 0.6667, 0.6667, 0.145], ["Si", 0.8333, 0.0, 0.145], ["Si", 0.6667, 0.1667, 0.145], ["Si", 0.8333, 0.5, 0.145], ["Si", 0.0, 0.8333, 0.145], ["Si", 0.0, 0.3333, 0.145], ["C", 1.0, 0.5, 0.1569], ["C", 0.1667, 0.8333, 0.1569], ["C", 0.0, 0.0, 0.1569], ["C", 0.1667, 0.3333, 0.1569], ["C", 0.3333, 0.6667, 0.1569], ["C", 0.3333, 0.1667, 0.1569], ["C", 0.5, 0.5, 0.1569], ["C", 0.6667, 0.8333, 0.1569], ["C", 0.5, 1.0, 0.1569], ["C", 0.6667, 0.3333, 0.1569], ["C", 0.8333, 0.6667, 0.1569], ["C", 0.8333, 0.1667, 0.1569], ["Si", 1.0, 0.5, 0.1933], ["Si", 0.1667, 0.8333, 0.1933], ["Si", 0.0, 0.0, 0.1933], ["Si", 0.1667, 0.3333, 0.1933], ["Si", 0.3333, 0.6667, 0.1933], ["Si", 0.3333, 0.1667, 0.1933], ["Si", 0.5, 0.5, 0.1933], ["Si", 0.6667, 0.8333, 0.1933], ["Si", 0.5, 1.0, 0.1933], ["Si", 0.6667, 0.3333, 0.1933], ["Si", 0.8333, 0.6667, 0.1933], ["Si", 0.8333, 0.1667, 0.1933], ["C", 0.1667, 0.6667, 0.2054], ["C", 0.3333, 0.0, 0.2054], ["C", 0.1667, 0.1667, 0.2054], ["C", 0.3333, 0.5, 0.2054], ["C", 0.5, 0.8333, 0.2054], ["C", 0.5, 0.3333, 0.2054], ["C", 0.6667, 0.6667, 0.2054], ["C", 0.8333, 0.0, 0.2054], ["C", 0.6667, 0.1667, 0.2054], ["C", 0.8333, 0.5, 0.2054], ["C", 0.0, 0.8333, 0.2054], ["C", 0.0, 0.3333, 0.2054], ["H", 0.1667, 0.6667, 0.2259], ["H", 0.3333, 0.0, 0.2259], ["H", 0.1667, 0.1667, 0.2259], ["H", 0.3333, 0.5, 0.2259], ["H", 0.5, 0.8333, 0.2259], ["H", 0.5, 0.3333, 0.2259], ["H", 0.6667, 0.6667, 0.2259], ["H", 0.8333, 0.0, 0.2259], ["H", 0.6667, 0.1667, 0.2259], ["H", 0.8333, 0.5, 0.2259], ["H", 0.0, 0.8333, 0.2259], ["H", 0.0, 0.3333, 0.2259], ["Sr", 0.8141, 0.1601, 0.7026], ["Sr", 0.0689, 0.802, 0.7678], ["N", 0.1513, 0.6391, 0.825], ["N", 0.5234, 0.4863, 0.9654], ["Sr", 0.0236, 0.1849, 0.7598], ["O", 0.4877, 0.4788, 0.5597], ["Sr", 0.7084, 0.4899, 0.8894], ["O", 0.527, 0.3859, 0.7777], ["O", 0.4732, 0.2266, 0.6131], ["O", 0.6224, 0.2586, 0.7257], ["In", 0.6853, 0.6812, 0.9497], ["O", 0.0994, 0.2828, 0.8028], ["N", 0.8313, 0.3292, 0.5454], ["Sr", 0.5563, 0.7061, 0.6829], ["O", 0.5646, 0.0159, 0.8267], ["Sr", 0.652, 0.8466, 0.8392], ["O", 0.1261, 0.3342, 0.5576], ["N", 0.163, 0.4201, 0.8678], ["O", 0.8157, 0.0977, 0.6195], ["Sr", 0.5069, 0.4458, 0.6345], ["Sr", 0.2128, 0.2145, 0.5875], ["O", 0.6849, 0.2233, 0.6726], ["Sr", 0.3379, 0.8286, 0.9394], ["Sr", 0.842, 0.916, 0.6419], ["In", 0.9339, 0.5585, 0.6378], ["O", 0.0019, 0.0187, 0.5593], ["Sr", 0.7875, 0.3838, 0.7597], ["Sr", 0.8378, 0.2017, 0.8222], ["O", 0.9631, 0.3334, 0.7359], ["N", 0.879, 0.7559, 0.8045], ["O", 0.5783, 0.736, 0.7619], ["O", 0.6545, 0.6589, 0.865], ["Sr", 0.9563, 0.8085, 0.5832], ["Sr", 0.9252, 0.2032, 0.8857], ["O", 0.7847, 0.7352, 0.6926], ["O", 0.141, 0.8221, 0.9657], ["O", 0.4225, 0.6, 0.8139], ["Sr", 0.4817, 0.1874, 0.8124], ["In", 0.7838, 0.882, 0.7821], ["Sr", 0.2875, 0.6543, 0.6384], ["O", 0.064, 0.9893, 0.6183], ["O", 0.9097, 0.6027, 0.7361], ["N", 0.3368, 0.7781, 0.8905], ["O", 0.2889, 0.1713, 0.9682], ["Sr", 0.2817, 0.4085, 0.9485], ["In", 0.4942, 0.0844, 0.6969], ["O", 0.9246, 0.9147, 0.7483], ["Sr", 0.777, 0.1465, 0.9499], ["O", 0.272, 0.745, 0.7552], ["Sr", 0.004, 0.9372, 0.7039], ["Sr", 0.3659, 0.4877, 0.7675], ["Sr", 0.6254, 0.5456, 0.8145], ["O", 0.241, 0.2641, 0.7401], ["Sr", 0.8167, 0.0866, 0.5743], ["Sr", 0.366, 0.8108, 0.799], ["Sr", 0.5143, 0.6679, 0.5868], ["O", 0.1414, 0.8158, 0.5586], ["Sr", 0.0975, 0.0452, 0.8193], ["In", 0.4593, 0.7968, 0.7347], ["N", 0.488, 0.3986, 0.6827], ["Sr", 0.4427, 0.0116, 0.8673], ["N", 0.7366, 0.8799, 0.9663], ["In", 0.1299, 0.5238, 0.5758], ["In", 0.9204, 0.6097, 0.953], ["O", 0.0494, 0.5141, 0.6699], ["Sr", 0.5081, 0.2683, 0.9428], ["Sr", 0.7512, 0.4543, 0.692], ["O", 0.6838, 0.8393, 0.5592], ["O", 0.5748, 0.7075, 0.6362], ["Sr", 0.3516, 0.9415, 0.5825], ["N", 0.7423, 0.2647, 0.9103], ["N", 0.0039, 0.169, 0.98], ["O", 0.3265, 0.6441, 0.9656], ["O", 0.3507, 0.1578, 0.5589], ["N", 0.9535, 0.4432, 0.9664], ["N", 0.3297, 0.6817, 0.562], ["Sr", 0.7238, 0.6648, 0.7365], ["O", 0.0333, 0.0781, 0.9066], ["O", 0.9443, 0.6275, 0.8659], ["Sr", 0.3955, 0.1784, 0.75], ["O", 0.277, 0.015, 0.7877], ["O", 0.9952, 0.122, 0.6792], ["N", 0.5224, 0.0515, 0.9631], ["O", 0.5607, 0.0456, 0.5568], ["Sr", 0.0277, 0.2965, 0.6398], ["Sr", 0.2306, 0.3388, 0.6996], ["N", 0.055, 0.516, 0.612], ["N", 0.664, 0.2089, 0.8911], ["Sr", 0.1115, 0.5749, 0.7186], ["O", 0.2763, 0.4067, 0.6224], ["O", 0.424, 0.3931, 0.9098], ["N", 0.4023, 0.271, 0.6764], ["O", 0.8879, 0.0377, 0.8506], ["O", 0.3619, 0.8976, 0.6286], ["O", 0.8035, 0.6109, 0.5568], ["Sr", 0.2739, 0.0554, 0.6428], ["In", 0.2051, 0.4669, 0.8272], ["Sr", 0.245, 0.2307, 0.8808], ["Sr", 0.91, 0.838, 0.8805], ["Sr", 0.6053, 0.1061, 0.6333], ["Sr", 0.4272, 0.5964, 0.886], ["N", 0.8448, 0.6922, 0.9225], ["O", 0.3585, 0.5863, 0.7166], ["Sr", 0.0238, 0.9713, 0.9469], ["Sr", 0.6009, 0.3396, 0.5738], ["In", 0.1518, 0.6321, 0.8689], ["In", 0.9408, 0.6097, 0.8242], ["N", 0.5747, 0.9322, 0.7047], ["O", 0.7658, 0.3912, 0.8148], ["O", 0.3078, 0.12, 0.8475]]}, "definitions": "The barrier for holes is the channel's valence edge less the insulator's, and that for electrons is the insulator's conduction edge less the channel's. By our own rule, the glass's valence edge passes over one filled level for every 20 anions, which in oxides usually puts it 0.2 to 0.7 eV under the highest, and with nitrogen can put it further. Its conduction edge passes over up to as many empty levels that are spread over fewer than ten atoms.", "notes_on_the_results": {"why_null": "Most of this design's stacks have no gap, so charge can cross their interfaces and pin the line-up. The mean barriers are left null, as are those of each stack with no gap."}, "run_times": ["r²SCAN and HSE06 on the channel's crystal (8 atoms): 8 s on 16 vCPUs (Intel Xeon).", "melt, quench and vibrations of the glass with PET-MAD, 6 runs (106 atoms): 1,932 to 2,002 s each on 4 vCPUs (AMD EPYC).", "r²SCAN relaxation of the glass in the DFT code, 4 runs (106 atoms): 454 to 1,324 s each on 16 vCPUs (Intel Xeon).", "levels of the glass in the DFT code, once with HSE06 and twice with dielectric-dependent PBE0, 4 runs (106 atoms): 477 to 804 s each on 16 vCPUs (Intel Xeon).", "r²SCAN relaxation of the glass in the DFT code, with no result, 2 runs: 532 to 666 s each on 16 vCPUs (Intel Xeon).", "melt and quench of the insulator on the channel with PET-MAD, 10 runs (278 atoms): 475 to 4,343 s each on 16 vCPUs (AMD EPYC, Intel Xeon).", "r²SCAN relaxation of the stack in the DFT code, 10 runs (374 atoms): 410 to 1,245 s each on 16 vCPUs (Intel Xeon)."]}